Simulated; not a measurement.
{"material": "amorphous Nb₀.₇Ga₀.₃O₂.₂ on GaN", "family": "amorphous insulators on GaN and silicon carbide", "design": {"channel": "GaN", "host": "Nb", "guest": "Ga", "share": 0.3, "nitrogen": 0}, "what": "one cell of amorphous Nb₀.₇Ga₀.₃O₂.₂", "formula": "Ga9Nb21O66", "method": "Quenched from the melt with the learned potential PET-MAD, which also gave the vibrations, and relaxed with its cell in r²SCAN (our DFT code). The gap with vibrations is from one snapshot, so its difference from the gap at rest is noisy. A gap is at Γ. It passes over one filled level for every 20 anions, and up to as many empty ones that are spread over fewer than ten atoms. Our DFT code is version 0.2.0, and VASP is version 6.6.1, in our patched build r10. PET-MAD gives forces in two ways, as the gradient of its energy and by a quicker direct prediction, which needn't agree with it. This cell was quenched with the gradient, and the glasses in the method's own check against measurements with the direct forces. The optical permittivity is from r²SCAN in VASP.", "check_against_measurements": {"summary": "Barriers for holes were compared with 18 photoemission values from three groups, mostly of simple oxides on GaN. A change of insulator within one group's values was 0.63 eV off, against 1.03 eV for predicting no change, but among the metal oxides alone it was hardly better than predicting no change. Barriers for electrons failed the same check (1.6 eV off, no better than no change), and oxynitrides, the interface's own dipole and the other properties are unchecked.", "properties": {"barrier for holes": {"bar": "missed, with an error in a change of 0.63 eV, where 0.5 was allowed and predicting no change gives 1.03", "least_change_taken_as_resolved": "0.65 eV"}}, "failed": {"barrier for electrons": "an error in a change of 1.63 eV, against a bar of 0.50 and 1.60 for predicting no change"}}, "known_limit": "Against 12 measured cases on GaN and SiC, ten of this method's conduction edges were within about 0.8 eV, as often high as low. MgO's was about 3 eV too low, and that of an oxide of Al and Ti 1.5 eV too high. So a change in the barrier for electrons between insulators was no better than predicting none.", "caveats": ["By our own rule, a cell is partly crystallised if its cations' strongest Bragg peak is over half a perfect crystal's. Glassy ones have 0.15 to 0.4 of it, and some lie between.", "The hybrid's gaps of these glasses can miss those of real films by about 2 eV either way. Silica's is 9.9 eV against a measured 8.9 (Afanas'ev and Stesmans, 2000), and MgO's barriers on GaN are 2.3 eV for holes and 0.1 for electrons, against a measured 1.2 and 2.8 (Supardan and colleagues, 2019)."], "quench_ps": 13.8, "partly_crystallised": false, "density_g_cm3": 4.167, "optical_permittivity_zz": 3.823, "gap_ev": {"r2scan": 3.288, "hse06": 4.333, "dielectric_dependent_pbe0": 5.206, "dielectric_dependent_pbe0_with_vibrations": 5.111}, "cations": {"Ga": {"anions_around": 4.111, "median_bond_angstrom": 1.845}, "Nb": {"anions_around": 5.286, "median_bond_angstrom": 1.94}}, "largest_force_left_ev_angstrom": 0.033, "structure_from_learned_potential": {"lattice_angstrom": [[11.448, 0.0, 0.0], [0.0, 11.448, 0.0], [0.0, 0.0, 11.448]], "sites_fractional": [["Nb", 0.3578, 0.5448, 0.0251], ["Ga", 0.9081, 0.0134, 0.2635], ["O", 0.4505, 0.4465, 0.1113], ["Ga", 0.6718, 0.2543, 0.5122], ["O", 0.0309, 0.3027, 0.5493], ["O", 0.5355, 0.0891, 0.8205], ["O", 0.3244, 0.6388, 0.1744], ["Nb", 0.4384, 0.0104, 0.9549], ["O", 0.1288, 0.5733, 0.6069], ["O", 0.9899, 0.1638, 0.7567], ["O", 0.9216, 0.5358, 0.465], ["O", 0.2335, 0.6447, 0.8197], ["Nb", 0.1011, 0.8133, 0.1386], ["O", 0.7707, 0.0532, 0.8795], ["O", 0.4946, 0.7304, 0.3425], ["O", 0.8675, 0.4736, 0.6915], ["O", 0.6491, 0.5165, 0.302], ["O", 0.9355, 0.4429, 0.1263], ["O", 0.1023, 0.8665, 0.7313], ["O", 0.6771, 0.4803, 0.0582], ["Ga", 0.7505, 0.538, 0.4496], ["O", 0.1466, 0.803, 0.9881], ["Nb", 0.0031, 0.9897, 0.7097], ["O", 0.5612, 0.8778, 0.9398], ["Nb", 0.0806, 0.4947, 0.1682], ["O", 0.8752, 0.9338, 0.6318], ["Nb", 0.6194, 0.7368, 0.9762], ["O", 0.6472, 0.7231, 0.1357], ["O", 0.734, 0.2977, 0.1624], ["O", 0.6715, 0.1404, 0.4005], ["Ga", 0.6375, 0.6878, 0.2876], ["Nb", 0.6713, 0.1678, 0.8154], ["Nb", 0.8105, 0.3858, 0.0076], ["Nb", 0.0734, 0.6261, 0.4592], ["O", 0.3312, 0.9466, 0.8719], ["O", 0.1151, 0.1086, 0.0606], ["O", 0.9891, 0.9934, 0.899], ["Nb", 0.8412, 0.615, 0.7669], ["O", 0.404, 0.5087, 0.3895], ["O", 0.5936, 0.1124, 0.0471], ["O", 0.523, 0.3239, 0.5189], ["Nb", 0.1388, 0.1777, 0.2068], ["Nb", 0.6036, 0.4051, 0.187], ["Nb", 0.8185, 0.8249, 0.5018], ["O", 0.3996, 0.9693, 0.1082], ["O", 0.7601, 0.6989, 0.3894], ["O", 0.2714, 0.2166, 0.544], ["Nb", 0.567, 0.0016, 0.4339], ["O", 0.4689, 0.6528, 0.9716], ["O", 0.1471, 0.3388, 0.2], ["O", 0.4169, 0.2707, 0.7401], ["O", 0.0899, 0.0575, 0.5878], ["O", 0.4182, 0.9539, 0.3872], ["Nb", 0.0526, 0.1842, 0.9175], ["Nb", 0.6436, 0.1365, 0.1906], ["O", 0.0434, 0.6693, 0.1784], ["O", 0.3704, 0.1803, 0.9686], ["O", 0.5086, 0.0875, 0.559], ["O", 0.3835, 0.5247, 0.6331], ["O", 0.2024, 0.1569, 0.7903], ["O", 0.7081, 0.2055, 0.6627], ["Ga", 0.119, 0.7524, 0.8395], ["O", 0.5356, 0.2619, 0.2375], ["Nb", 0.3079, 0.2758, 0.8593], ["Nb", 0.2482, 0.5212, 0.7142], ["O", 0.792, 0.8347, 0.9854], ["O", 0.9167, 0.2425, 0.9815], ["O", 0.6018, 0.995, 0.2623], ["O", 0.6982, 0.3017, 0.9055], ["O", 0.2281, 0.6993, 0.4259], ["O", 0.2126, 0.8699, 0.2396], ["O", 0.0124, 0.1278, 0.2944], ["O", 0.8585, 0.4947, 0.9098], ["O", 0.1908, 0.368, 0.7208], ["O", 0.8175, 0.7073, 0.6293], ["Nb", 0.3546, 0.6492, 0.3333], ["Ga", 0.3394, 0.9725, 0.252], ["Ga", 0.4968, 0.4833, 0.5236], ["O", 0.1855, 0.5247, 0.0472], ["O", 0.7015, 0.6624, 0.8522], ["O", 0.9737, 0.6832, 0.8238], ["O", 0.7761, 0.3693, 0.4734], ["O", 0.3381, 0.4487, 0.8851], ["O", 0.6281, 0.5615, 0.5462], ["O", 0.9877, 0.7597, 0.4645], ["Nb", 0.8542, 0.9747, 0.9978], ["Ga", 0.4238, 0.217, 0.5898], ["O", 0.1135, 0.5236, 0.3308], ["Ga", 0.9104, 0.4002, 0.5577], ["O", 0.8059, 0.0614, 0.1449], ["Nb", 0.1374, 0.2131, 0.6316], ["O", 0.8553, 0.9316, 0.3834], ["O", 0.2711, 0.1181, 0.2689], ["O", 0.6602, 0.8841, 0.5059], ["O", 0.9709, 0.917, 0.1418], ["O", 0.147, 0.3093, 0.9409]]}, "structure_after_r2scan": {"lattice_angstrom": [[11.059, 0.015, -0.301], [0.015, 11.714, -0.153], [-0.301, -0.153, 11.189]], "sites_fractional": [["Nb", 0.3383, 0.5561, 0.0208], ["Ga", 0.9086, 0.0086, 0.2674], ["O", 0.429, 0.4517, 0.1148], ["Ga", 0.6836, 0.2629, 0.5083], ["O", 0.0309, 0.2869, 0.5384], ["O", 0.5228, 0.0642, 0.8151], ["O", 0.2947, 0.6429, 0.1614], ["Nb", 0.4223, 0.0033, 0.9518], ["O", 0.135, 0.5848, 0.6301], ["O", 0.0318, 0.1525, 0.7513], ["O", 0.9409, 0.5363, 0.453], ["O", 0.2393, 0.6249, 0.8586], ["Nb", 0.0943, 0.803, 0.1444], ["O", 0.76, 0.0768, 0.8817], ["O", 0.481, 0.7269, 0.3202], ["O", 0.8924, 0.4812, 0.6828], ["O", 0.6419, 0.519, 0.3038], ["O", 0.9189, 0.4467, 0.1307], ["O", 0.1087, 0.8412, 0.7338], ["O", 0.6552, 0.48, 0.0598], ["Ga", 0.7584, 0.5406, 0.4469], ["O", 0.1465, 0.8038, 0.9951], ["Nb", 0.0308, 0.9779, 0.7108], ["O", 0.5239, 0.8616, 0.9267], ["Nb", 0.0734, 0.4947, 0.1751], ["O", 0.8893, 0.9369, 0.6344], ["Nb", 0.6143, 0.738, 0.9673], ["O", 0.661, 0.724, 0.1289], ["O", 0.7216, 0.2999, 0.1607], ["O", 0.682, 0.1451, 0.398], ["Ga", 0.631, 0.6837, 0.2773], ["Nb", 0.6359, 0.1767, 0.8012], ["Nb", 0.7897, 0.3905, 0.0063], ["Nb", 0.0893, 0.6386, 0.4747], ["O", 0.2847, 0.9776, 0.8747], ["O", 0.093, 0.1237, 0.0809], ["O", 0.9869, 0.0011, 0.8962], ["Nb", 0.8365, 0.6106, 0.7617], ["O", 0.4051, 0.5219, 0.3944], ["O", 0.5814, 0.0978, 0.0516], ["O", 0.5308, 0.3351, 0.5089], ["Nb", 0.1327, 0.1842, 0.233], ["Nb", 0.5851, 0.404, 0.1883], ["Nb", 0.8205, 0.8241, 0.5032], ["O", 0.383, 0.9645, 0.1066], ["O", 0.757, 0.6978, 0.3916], ["O", 0.2813, 0.2255, 0.5135], ["Nb", 0.5752, 0.0059, 0.4369], ["O", 0.4679, 0.6431, 0.9785], ["O", 0.1298, 0.3444, 0.2349], ["O", 0.4719, 0.2737, 0.7431], ["O", 0.1106, 0.0391, 0.5792], ["O", 0.4227, 0.9494, 0.3953], ["Nb", 0.0423, 0.1822, 0.9229], ["Nb", 0.6384, 0.1411, 0.1953], ["O", 0.026, 0.6632, 0.1692], ["O", 0.3848, 0.1837, 0.9709], ["O", 0.518, 0.101, 0.5569], ["O", 0.396, 0.5231, 0.6444], ["O", 0.2661, 0.1596, 0.7405], ["O", 0.7121, 0.2147, 0.6637], ["Ga", 0.1205, 0.7347, 0.848], ["O", 0.5216, 0.2615, 0.2349], ["Nb", 0.3319, 0.2694, 0.8501], ["Nb", 0.2617, 0.5092, 0.7269], ["O", 0.7706, 0.853, 0.97], ["O", 0.9117, 0.2622, 0.9662], ["O", 0.5968, 0.9995, 0.2637], ["O", 0.6711, 0.2939, 0.9134], ["O", 0.2497, 0.7118, 0.4624], ["O", 0.2148, 0.8509, 0.2567], ["O", 0.0132, 0.1209, 0.319], ["O", 0.8264, 0.4894, 0.8969], ["O", 0.2048, 0.3634, 0.7012], ["O", 0.8307, 0.7122, 0.6303], ["Nb", 0.3352, 0.651, 0.3352], ["Ga", 0.3348, 0.9647, 0.2562], ["Ga", 0.5077, 0.4911, 0.5297], ["O", 0.1617, 0.4937, 0.044], ["O", 0.689, 0.6652, 0.8394], ["O", 0.9674, 0.6743, 0.8434], ["O", 0.7849, 0.3757, 0.4636], ["O", 0.3447, 0.4387, 0.8811], ["O", 0.6498, 0.559, 0.5632], ["O", 0.9969, 0.765, 0.4671], ["Nb", 0.8424, 0.9874, 0.9903], ["Ga", 0.4343, 0.2317, 0.5819], ["O", 0.1501, 0.5582, 0.3329], ["Ga", 0.9309, 0.4049, 0.5468], ["O", 0.8074, 0.0694, 0.1458], ["Nb", 0.153, 0.1967, 0.6077], ["O", 0.8497, 0.9257, 0.3808], ["O", 0.2727, 0.1123, 0.2749], ["O", 0.6627, 0.887, 0.5169], ["O", 0.9693, 0.9147, 0.1436], ["O", 0.1655, 0.2824, 0.9208]]}, "run_times": ["r²SCAN and HSE06 on the channel's crystal in our DFT code (4 atoms): 11 s on 16 vCPUs (Intel Xeon).", "melt and quench of the insulator on the channel with PET-MAD, 10 runs (286 atoms): 802 to 1,728 s each on 16 vCPUs (AMD EPYC, Intel Xeon).", "r²SCAN relaxation of the stack in our DFT code, 10 runs (376 atoms): 570 to 1,506 s each on 16 vCPUs (Intel Xeon).", "melt, quench and vibrations of the glass with PET-MAD, on its energy's gradient, 6 runs (96 atoms): 2,752 to 3,851 s each on 4 vCPUs (AMD EPYC).", "r²SCAN relaxation of the glass in our DFT code, 6 runs (96 atoms): 265 to 511 s each on 16 vCPUs (AMD EPYC, Intel Xeon).", "levels of the glass in our DFT code, once with HSE06 and twice with dielectric-dependent PBE0, 6 runs (96 atoms): 219 to 390 s each on 16 vCPUs (AMD EPYC, Intel Xeon)."]}